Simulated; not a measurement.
{"formula": "Sc2MnGe2", "space_group": "P4/mbm", "property": "electric field gradients and quadrupole couplings", "method": {"name": "r²SCAN", "program": "dft", "known_error": "In our tests on 74 crystals, none a known magnet or with a U, 83 quadrupole couplings lay typically 10% from the measured ones, but small ones can be far off, and in four salts with nearly degenerate d orbitals Fe's Mössbauer splittings were mostly 1.6 to 3 times too large."}, "notes": ["The gradients are for atoms at rest. Vzz is the tensor's principal value of largest size. A coupling is the size of eQVzz/h, for the isotope's tabulated quadrupole moment Q (Stone, IAEA, INDC(NDS)-0833, 2021).", "The gradients are those of the magnetic state, whose order, uneven filling of the orbitals or slight distortion can give a site a gradient or an asymmetry that the structure's symmetry forbids. Where it makes a site's atoms differ, the largest is given. An NQR line leaves out the hyperfine field of that order, which would split it.", "The remaining notes are on the crystal's structure and ground state.", "r²SCAN can give a metal moments that are too large, or that the real one lacks, and can choose the wrong order."], "caution": "Some of these results are doubtful; see the notes after them.", "values": {"sites": {"Sc": {"Vzz_1e21_V_per_m2": 0.73, "asymmetry": 0.62, "Vzz_axis": "at right angles to c", "isotope": "45Sc", "quadrupole_coupling_size_MHz": 3.89, "highest_NQR_line_MHz": 0.8}, "Mn": {"Vzz_1e21_V_per_m2": 3.53, "asymmetry": 0.0, "isotope": "55Mn", "quadrupole_coupling_size_MHz": 28.2, "highest_NQR_line_MHz": 8.45}, "Ge": {"Vzz_1e21_V_per_m2": 8.81, "asymmetry": 0.78, "isotope": "73Ge", "quadrupole_coupling_size_MHz": 41.7, "highest_NQR_line_MHz": 6.6}}}, "structure": {"cell": {"a": 6.706, "c": 4.038}, "sites": [["Sc", "4g", 0.1718, 0.6718, 0], ["Mn", "2b", 0, 0, 0.5], ["Ge", "4h", 0.3654, 0.8654, 0.5]], "relaxed_in": "r²SCAN", "starting_structure": "a calculated one from the Alexandria database"}, "ground_state": {"method": "r²SCAN", "program": "dft", "energy_above_hull_meV_per_atom": 25, "magnetic_order": "antiferromagnetic"}, "notes_on_the_results": {"notes": ["At Mn and Ge, a coarser mesh of k-points may change the gradient by up to a quarter, or by 0.04 × 10²¹ V/m² where it is small."]}, "run_times": {"this_property": ["r²SCAN single point with electric field gradients, 2 runs (10 atoms, spin-polarised): 34 s (1,024 k-points) and 53 s (2,016 k-points) on 16 vCPUs (AMD EPYC)."]}}